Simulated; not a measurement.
{"title": "COF₂ breaking its C–F bond, on bare monoclinic ZrO₂(001)", "sort": "an etchant's dissociation", "process": "chemical etching, by neutral molecules or atoms in a vacuum, with no ions, light or solvent", "equation": "the surface + COF₂(g) → COF (on 1 O and 1 Zr) + F (on 2 Zr), with the surface's Zr58–O79 and Zr86–O89 formed, and Zr88–O89 parted", "notation": "A star marks an atom that is bound to the rest of the solid, a dot a dangling bond, and (g) one molecule or atom in the gas.", "surface": "bare monoclinic ZrO₂(001).", "molecules": ["COF₂, carbonyl fluoride"], "series": [{"series": "A molecule breaks one of its bonds on a bare surface (the surface: bare monoclinic ZrO₂(001))", "what_changes": "the etchant", "here": "COF₂"}, {"series": "A molecule breaks one of its bonds on a bare surface (the etchant: COF₂)", "what_changes": "the surface and its site", "here": "bare monoclinic ZrO₂(001)"}], "method": {"slab": "The slab was cut from the bulk crystal, with 4 trilayers, of which the lowest is held. Its back is bare and relaxed. For this record DFT relaxed all but the 24 held atoms of the slab's 96 (Zr₃₂O₆₄), in a periodic cell of 10.26 by 10.46 Å at 90° (1.07 nm²) that is 25 Å high.", "dft": "Plane-wave PAW DFT, with a cutoff of 570 eV (around which the plane waves fade out), the Γ point alone, Gaussian smearing of 0.01 eV and a dipole correction. Each gas is one molecule in a box, at the same cutoff. Structures were converged on r²SCAN+rVV10's own forces, to 0.03 eV/Å unless a doubt says otherwise, by our optimiser, in which a learned potential only chooses the next point. Each energy is then a single point with a search for lower electronic states, magnetic ones included. The values in HSE06-D3(BJ), rev-vdW-DF2, RPBE and ωB97M-V are such single points on r²SCAN+rVV10's structures, and not those methods' own minima or saddles. RPBE has no dispersion term, so can put a state that dispersion binds, as it does a large adsorbed molecule, far too high.", "search": "Paths were searched with the potential PET-MAD (PET-MAD-S 1.6, learned from r²SCAN without spin), with D3(BJ) added. From 8 choices of reacting atoms it relaxed 112 poses with the bonds half made, tried to climb from 18 of them to saddles, and drove the bonds from 10 other starts, and found 11 paths, repeats included. 3 of the lowest paths were then tried in DFT. The record gives one that runs downhill from the gas if there is one, and otherwise the lowest, preferring those without side reactions. A lower path, or another reaction altogether, may exist. Any barrier between the gas and the path's start wasn't searched for in DFT. Beside those counts, a second search from 40 new starts, with another learned potential, offered DFT two further paths. The path that is given came from it. The lowest product was sought from poses of the whole gas, and then by 659 relaxations in another learned potential, with the fragments set down at random sites or as in like cases' products. DFT relaxed 6 of the forms that those searches gave, and 1 more, built by rule from this or like cases' products. The times that are listed leave out those searches' runs on the potentials.", "zero_point_terms": "They are harmonic, from the vibrations of 12 atoms at and around the reacting bonds, with all the others held.", "warnings": "The optimiser's points go through the program's interface for dynamics, which can warn of a trajectory's energy whenever the search jumps to an unrelated structure. A real change of electronic state at a given structure shows against its single point, and is then listed as a doubt."}, "known_errors": ["This sort of step hasn't been checked against measurements. Where 17 saddles from the same search were set against experiments, mostly for small molecules on silicon and metals, r²SCAN+rVV10's energy from the gas was off by 0.38 eV on average (70% of their mean size), and too low in 16.", "In a random 44 steps with a whole barrier, a harder search from another seed moved that by a mean 0.04 eV (3%), and lowered no highest saddle by over 0.05 eV, but in two it found only a barrier 0.3 or 0.5 eV (5 or 48%) higher. Of eight with a partial or stray path, it lowered one by 1.05 eV (75% of those barriers' mean). Of 11 with no barrier, it gave a saddle in one. ", "Energies are electronic ones, extrapolated to no smearing, with no zero-point, thermal or entropy terms and no spin–orbit coupling. They hold for this slab and coverage, and the slab's size wasn't varied for this case."], "doubts": ["Some of these results are doubtful; see the notes after them."], "reacting_bonds": {"mechanism_searched": "One C–F bond parts. The halves were drawn towards open atoms of the surface, but are free to end anywhere, or to part further.", "site_and_mechanism": "with F drawn to Zr and C to O", "bonds_to_break": ["F99–C97"], "pairs_that_the_search_drew_together": ["Zr81–F99", "O89–C97"]}, "outcome": "No barrier was found along this path. DFT followed it downhill to the reacted state. It starts 0.23 eV below the reactants apart, with the gas's nearest atom 3.3 Å from one of the surface's. The gas can also stay whole, as the adsorbed complex, and the barrier from that is unknown. The lowest product found with no other bond of the gas parted is COF (on 2 O and 2 Zr) + F (on 2 Zr).", "values": [{"quantity": "barrier from the path's start to its end, for a later part of the step", "definition": "No saddle was found, in r²SCAN+rVV10. The other methods didn't test that.", "eV": {"r²SCAN+rVV10": 0.0}}, {"quantity": "adsorption energy", "definition": "The energy of the adsorbed complex less that of the reactants apart. It's negative where the gas binds, before it reacts. Only places near the reacting sites were searched.", "eV": {"r²SCAN+rVV10": -0.71, "HSE06-D3(BJ)": -0.56, "rev-vdW-DF2": -0.49, "RPBE": 0.14, "ωB97M-V": -0.7}, "agreement": "The slab's 4 methods with dispersion agree on the sign, and span 0.22 eV, or 31% of r²SCAN+rVV10's value. RPBE, without dispersion, has the opposite sign to r²SCAN+rVV10.", "zero_point_term_to_add_eV": {"r²SCAN+rVV10": 0.04}}, {"quantity": "reaction energy", "definition": "The energy of the path's end less that of the reactants apart. It's negative where the step releases energy. The product is the minimum in which this path ends, and may not be the lowest.", "eV": {"r²SCAN+rVV10": -3.76, "HSE06-D3(BJ)": -3.64, "rev-vdW-DF2": -3.28, "RPBE": -2.27, "ωB97M-V": -3.85}, "agreement": "The slab's 4 methods with dispersion agree on the sign, and span 0.57 eV, or 15% of r²SCAN+rVV10's value. RPBE, without dispersion, has the same sign as r²SCAN+rVV10.", "zero_point_term_to_add_eV": {"r²SCAN+rVV10": 0.07}}, {"quantity": "reaction energy to the lowest product found", "definition": "The energy of the same bond's splitting, to the lowest product found, which DFT relaxed from a start that was built by rule from this or a like case's product. No path to that product was calculated. This case's series take this value. In it C97 is bonded to O89, F100, O94, O98 and Zr86; F99 is bonded to Zr82 and Zr85. The lowest product also has Zr81–O89 parted, which its energy includes.", "eV": {"r²SCAN+rVV10": -4.41, "HSE06-D3(BJ)": -4.47, "rev-vdW-DF2": -3.86, "RPBE": -2.64, "ωB97M-V": -4.58}, "agreement": "The slab's 4 methods with dispersion agree on the sign, and span 0.72 eV, or 16% of r²SCAN+rVV10's value. RPBE, without dispersion, has the same sign as r²SCAN+rVV10."}], "states": {"about": "All of these are r²SCAN+rVV10's, unless a key names another method. An atom's number is its place in the cell, and a bonded neighbour is any atom within about 1.3 times the sum of the covalent radii, which at a saddle can be a mere contact. Energies count from the surface before the step, with any arriving gas far away. Stiff vibrations are the harmonic ones above 1300 cm⁻¹, of the atoms around the reacting bonds alone. A slab's gap and edges are those of the whole thin slab at its k-points, surface states and underside included, so they aren't the material's own. Where a molecule has no bound empty level, its LUMO is a state of its box. The dipole is the whole cell's, and is positive where its positive end is on top.", "in_order": [{"state": "the surface before the step", "is": "a minimum", "bonded_neighbours_Å": {"Zr81": "O89 1.99, O79 2.02, O93 2.07, O73 2.12, O65 2.22, O69 2.55", "O89": "Zr81 1.99, Zr88 2.10"}, "bader_charges_e": {"Zr81": 2.63, "O89": -1.3}, "gap_eV": {"r²SCAN+rVV10": 3.98, "HSE06-D3(BJ)": 5.06}, "band_edges_from_the_vacuum_eV": {"r²SCAN+rVV10": {"highest_filled": -7.34, "lowest_empty": -3.36}, "HSE06-D3(BJ)": {"highest_filled": -8.04, "lowest_empty": -2.98}}, "dipole_e_Å": 0.0}, {"state": "the arriving gas", "is": "a molecule of COF₂", "lengths_Å": {"F99–C97": 1.32}, "stiff_vibrations_per_cm": [1957], "bonded_neighbours_Å": {"C97": "O98 1.17, F100 1.32, F99 1.32", "F99": "C97 1.32"}, "bader_charges_e": {"C97": 2.49, "F99": -0.65}, "homo_lumo_gap_eV": {"r²SCAN+rVV10": 7.52, "HSE06-D3(BJ)": 9.08}}, {"state": "the adsorbed complex", "is": "a minimum off the path, the lowest that was found with the gas whole, which may lie at another site", "energy_eV": -0.71, "lengths_Å": {"F99–C97": 1.3, "O98–Zr87": 2.48, "O98–Zr81": 3.05}, "stiff_vibrations_per_cm": [1848], "bonded_neighbours_Å": {"Zr81": "O89 1.98, O79 2.03, O73 2.11, O93 2.11, O65 2.19, O69 2.56", "Zr87": "O79 1.96, O95 2.00, O76 2.09, O90 2.13, O71 2.38, O98 2.48", "C97": "O98 1.19, F100 1.30, F99 1.30", "O98": "C97 1.19, Zr87 2.48", "F99": "C97 1.30"}, "bader_charges_e": {"Zr81": 2.63, "Zr87": 2.64, "C97": 2.55, "O98": -1.27, "F99": -0.66, "sum over the atoms from the gas": -0.03}, "gap_eV": {"r²SCAN+rVV10": 3.99, "HSE06-D3(BJ)": 5.07}, "dipole_e_Å": 0.27, "other_bonds_since_the_reactants": "Zr87–O98 formed"}, {"state": "the path's start", "is": "no minimum, but the point from which DFT's free relaxation began, as the potential's search placed it", "energy_eV": -0.23, "lengths_Å": {"F99–C97": 1.31, "Zr81–F99": 4.36, "O89–C97": 3.47}, "other_bonds_since_the_reactants": "Zr86–O89 formed, and Zr88–O89 parted"}, {"state": "the path's end", "is": "a minimum", "energy_eV": -3.76, "lengths_Å": {"F99–C97": 2.9, "Zr81–F99": 2.09, "O89–C97": 1.25}, "stiff_vibrations_per_cm": [1424, 1657], "bonded_neighbours_Å": {"Zr81": "O93 1.98, O79 2.10, O69 2.17, O73 2.20, O89 2.27, O65 2.33, F99 2.09", "O89": "C97 1.25, Zr81 2.27, Zr86 2.53", "C97": "O98 1.24, O89 1.25, F100 1.31", "F99": "Zr81 2.09, Zr87 2.28"}, "bader_charges_e": {"Zr81": 2.7, "O89": -1.32, "C97": 2.51, "F99": -0.77, "sum over the atoms from the gas": -0.23}, "gap_eV": {"r²SCAN+rVV10": 3.97, "HSE06-D3(BJ)": 5.05}, "dipole_e_Å": -0.13, "other_bonds_since_the_reactants": "Zr58–O79, O68–Zr85, Zr86–O89, Zr87–F99 and Zr88–O98 formed, and Zr88–O89 parted"}]}, "structures": {"about": "Positions in Å of the reacting groups and the atoms that hold them, with the vacuum along +z. The minima and saddles are r²SCAN+rVV10's. The slab is periodic in its plane, so two bonded atoms may be printed a cell apart.", "the path's start": "O65 0.89 3.71 13.15; O69 2.98 1.25 13.31; O73 3.43 3.86 13.68; O79 0.22 1.67 14.49; Zr81 2.05 2.62 14.81; Zr86 3.77 5.36 15.22; Zr87 -1.10 0.30 15.10; Zr88 -1.38 5.72 15.09; O89 2.27 4.18 15.95; O93 2.97 1.21 15.95; C97 0.77 4.09 19.08; O98 -0.01 4.59 18.35; F99 1.13 2.83 19.07; F100 1.41 4.69 20.05", "the path's end": "O65 0.81 3.64 13.26; O69 3.09 1.20 13.28; O73 3.31 3.77 13.87; O79 0.57 1.05 13.83; Zr81 1.96 2.29 14.78; Zr86 3.99 5.38 15.09; Zr87 -0.89 0.37 15.10; Zr88 -1.29 5.69 15.15; O89 2.14 4.06 16.19; O93 3.11 1.13 15.89; C97 1.27 4.62 16.90; O98 0.10 4.91 16.60; F99 0.36 2.00 16.08; F100 1.65 4.93 18.12"}, "notes_on_the_results": {"doubts": ["By the path's start O89 has already moved by over 1 Å, with Zr86–O89 formed, and Zr88–O89 parted. No saddle was located for that, and one may lie higher."]}, "run_times": ["search for the step's paths with the learned potential PET-MAD and D3(BJ) (100 atoms): 2,420 s on 16 vCPUs (Intel Xeon).", "starts for a second search with the learned potential PET-MAD and D3(BJ) (100 atoms): 255 s on 8 vCPUs (Intel Xeon).", "searches for saddles and their ends with a learned potential, and not DFT (100 atoms): 166 s on one shared H100.", "single points on a second search's paths with the learned potential PET-MAD and D3(BJ) (100 atoms): 111 s on 4 vCPUs (Intel Xeon).", "r²SCAN+rVV10 relaxation, with the learned potential PET-MAD choosing the steps, 11 runs (96 to 100 atoms): 35 to 152 s each on 16 vCPUs (AMD EPYC, AMD EPYC 9755, Intel Xeon, Intel Xeon 6975P-C).", "r²SCAN+rVV10 single point, with a search for lower electronic states, 13 runs (96 to 100 atoms): 56 to 169 s each on 16 vCPUs (AMD EPYC, AMD EPYC 9755, Intel Xeon, Intel Xeon 6975P-C).", "r²SCAN+rVV10 relaxation of a molecule in the DFT code, with the learned potential PET-MAD choosing the steps (4 atoms): 18 s on 8 vCPUs (AMD EPYC).", "r²SCAN+rVV10 single point of a molecule in the DFT code, with a search for lower electronic states (4 atoms): 19 s on 8 vCPUs (AMD EPYC).", "r²SCAN+rVV10 search for saddles and their ends in the DFT code, with the learned potential PET-MAD choosing the steps (100 atoms): 1,502 s on 16 vCPUs (Intel Xeon).", "rev-vdW-DF2 single point, with a search for lower electronic states, 2 runs (96 to 100 atoms): 72 to 116 s each on 16 vCPUs (AMD EPYC 9755, Intel Xeon).", "RPBE single point, with a search for lower electronic states, 2 runs (96 to 100 atoms): 31 to 45 s each on 16 vCPUs (AMD EPYC, AMD EPYC 9755).", "HSE06-D3(BJ) single point, with a search for lower electronic states (100 atoms): 15 s on one H100.", "ωB97M-V single point, with a search for lower electronic states (100 atoms): 35 s on one H100.", "rev-vdW-DF2 single point of a molecule in the DFT code, with a search for lower electronic states (4 atoms): 10 s on 8 vCPUs (AMD EPYC).", "RPBE single point of a molecule in the DFT code, with a search for lower electronic states (4 atoms): 6 s on 8 vCPUs (AMD EPYC).", "HSE06-D3(BJ) single point of a molecule in the DFT code, with a search for lower electronic states (4 atoms): 17 s on 8 vCPUs (AMD EPYC).", "ωB97M-V single point of a molecule in the DFT code, with a search for lower electronic states (4 atoms): 43 s on 8 vCPUs (AMD EPYC).", "HSE06-D3(BJ) single point, with a search for lower electronic states (96 atoms): 243 s on 16 vCPUs (AMD EPYC).", "ωB97M-V single point, with a search for lower electronic states (96 atoms): 2,572 s on 16 vCPUs (Intel Xeon).", "rev-vdW-DF2 single points on 2 structures in the DFT code, with a search for lower electronic states (100 atoms): 104 s on 16 vCPUs (AMD EPYC).", "RPBE single points on 2 structures in the DFT code, with a search for lower electronic states (100 atoms): 56 s on 16 vCPUs (AMD EPYC).", "HSE06-D3(BJ) single points on 2 structures in the DFT code, with a search for lower electronic states (100 atoms): 1,676 s on 16 vCPUs (Intel Xeon).", "ωB97M-V single points on 2 structures in the DFT code, with a search for lower electronic states (100 atoms): 5,694 s on 16 vCPUs (Intel Xeon).", "r²SCAN+rVV10 force constants by finite differences in the DFT code, 3 runs (96 to 100 atoms): 407 to 689 s each on 16 vCPUs (AMD EPYC, Intel Xeon).", "r²SCAN+rVV10 force constants by finite differences in the DFT code (4 atoms): 56 s on 8 vCPUs (AMD EPYC)."]}